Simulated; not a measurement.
{"formula": "K5Zr2F13", "space_group": "C2/m", "property": "relaxed structure and formation energy", "method": {"name": "r²SCAN", "program": "dft", "known_error": "On oxides and halides in our tests, it missed measured formation enthalpies by 0.07 eV per atom and volumes by 1% on average. Its competing phases and elements may have used any of our builds. Put on one zero, their energies agreed within 0.13 meV per atom in nine of ten, but about one magnetic run in fifty ended in another state."}, "notes": ["A learned potential took the relaxation's first steps, and DFT finished it. No distortion of lower symmetry was looked for, except any that an order of spins or orbitals brings, so the crystal may be unstable against one.", "The hull is built from a list of measured and predicted phases of these elements, in the same method. Most of those were relaxed by a learned potential and then loosely by DFT, which in a few left the potential's cell as it was.", "In our tests the cohesive energies of 22 transition metals missed by 0.4 eV per atom on average, and a compound carries its elements' errors in proportion.", "A label such as K1 counts that element's sites, in the structure's order.", "The formation energy is relative to bcc K, ω-Zr (lower in r²SCAN than its usual form) and F₂ molecules.", "Our list of phases has no other structure of this formula, so none was compared.", "The gap of a halide in r²SCAN is typically 25 to 35% too narrow, by our tests."], "structure": {"cell": {"a": 12.521, "b": 6.079, "c": 8.983, "beta": 97.51}, "sites": [["K", "2a", 0, 0, 0], ["K", "4i", 0.1551, 0, 0.4282], ["K", "4i", 0.2788, 0, 0.8422], ["Zr", "4i", 0.4265, 0, 0.2635], ["F", "2d", 0, 0.5, 0.5], ["F", "8j", 0.0506, 0.2823, 0.252], ["F", "8j", 0.1326, 0.2956, 0.9114], ["F", "8j", 0.1723, 0.284, 0.6414]], "relaxed_in": "r²SCAN", "before_relaxation": {"source": "a guess, made by putting other elements into another crystal's structure, and relaxing or resizing it with learned potentials", "space_group": "C2/m", "cell": {"a": 12.541, "b": 6.021, "c": 9.051, "beta": 97.56}, "sites": [["K", "2a", 0, 0, 0], ["K", "4i", 0.1559, 0, 0.4274], ["K", "4i", 0.2789, 0, 0.8454], ["Zr", "4i", 0.4274, 0, 0.2646], ["F", "2d", 0, 0.5, 0.5], ["F", "8j", 0.0518, 0.2814, 0.2516], ["F", "8j", 0.1315, 0.2941, 0.9097], ["F", "8j", 0.1719, 0.282, 0.6422]]}}, "values": {"formation_energy_eV_per_atom": -3.628, "energy_above_hull_meV_per_atom": 1, "cohesive_energy_eV_per_atom": 4.98, "band_gap_eV": 7.09, "gap_is_direct": false, "least_direct_gap_eV": 7.12, "density_g_per_cm3": 3.06, "volume_Å3_per_atom": 16.95, "magnetic_order": "none", "dimensions_of_bonding": 3, "is_polar": false, "nearest_neighbours_Å": {"Zr–F": 2.05, "K–F": 2.57}, "neighbours": {"K1": "8 F (4 at 2.64 and 4 at 2.85 Å) [distorted KF₈ cube]", "K2": "6 F (4 at 2.57 and 2 at 2.67 Å) [distorted KF₆ trigonal prism]", "K3": "8 F at 2.65 to 2.74 Å [distorted KF₈ cube]", "Zr": "7 F (2 at 2.05, 4 at 2.06 and 1 at 2.20 Å)", "F1": "2 Zr at 2.20 Å (180° apart)", "F2, F3 and F4": "1 Zr at 2.05 to 2.06 Å and 3 K at 2.57 to 2.85 Å"}, "shortest_distances_of_other_pairs_Å": {"K–K": 3.84, "K–Zr": 3.88}, "lowest_mixture_of_other_formulas": [{"formula": "K3ZrF7", "space_group": "I4_1/a", "share_of_atoms": 0.55, "formation_energy_eV_per_atom": -3.573, "structure_is_by_analogy": true}, {"formula": "K2ZrF6", "space_group": "C2/c", "share_of_atoms": 0.45, "formation_energy_eV_per_atom": -3.696, "structure_is_from": "the Materials Project"}], "energy_above_that_mixture_meV_per_atom": 1}, "notes_on_the_results": {"notes": ["Through its 7 F, Zr shares a corner with 1 Zr. That count leaves out K.", "The relaxed crystal is itself among the listed phases, one built by analogy with a form of Na₅Zr₂F₁₃.", "No moments survive from a start with parallel spins.", "The band gap is indirect, from the zone-boundary point k = (1, 0, −0.5) to Γ. The least direct gap lies at Γ. Here k is in the reciprocal axes of the conventional cell."]}, "run_times": {"relaxation_and_ground_state": ["The learned potential PET-MAD, first guess at the structure, which DFT may not use (20 atoms): 13 s on 4 vCPUs (Intel Xeon).", "r²SCAN single point (20 atoms, 30 k-points, spin-polarised): 29 s on 4 vCPUs (Intel Xeon).", "r²SCAN single point (20 atoms, 120 k-points): 12 s on 16 vCPUs (AMD EPYC).", "r²SCAN relaxation (20 atoms, 30 k-points, 4 steps): 7 s on 16 vCPUs (AMD EPYC).", "r²SCAN single point with band energies (20 atoms, 30 k-points, bands at 74 k-points): 22 s on 16 vCPUs (Intel Xeon).", "r²SCAN single point with band energies (20 atoms, 30 k-points, bands at 20 k-points): 23 s on 4 vCPUs (Intel Xeon).", "Together these used 15 vCPU-minutes."]}}